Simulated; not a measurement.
{"formula": "Zr5NiRu4", "space_group": "P4/mmm", "property": "magnetic ground state among collinear orders", "method": {"name": "r²SCAN", "program": "dft", "known_error": "On metals of V to Ni other than oxides and halides in our tests, it told rightly whether a magnet has a net moment or is an antiferromagnet in 82 of 96, made strong magnets' net moments 14% too large on average, and gave moments to 13 of 22 that have no magnetic order. Its competing phases and elements may have used any of our builds. Put on one zero, their energies agreed within 0.13 meV per atom in nine of ten, but about one magnetic run in fifty ended in another state."}, "notes": ["The moments are spins alone, and a site's is that within a sphere whose radius is about 0.4 of its atom's shortest bond.", "Plain r²SCAN's moments in the antiferromagnetic metals that we tested were about right where the measured ones are large, but 1 to 2 μB too high where those are about 2 μB or less. Plain r²SCAN also gives moments, small or large, to many metals that have no magnetic order."], "caution": "Some of these results are doubtful; see the notes after them.", "structure": {"cell": {"a": 3.253, "c": 16.206}, "sites": [["Zr", "1a", 0, 0, 0], ["Zr", "2g", 0, 0, 0.2018], ["Zr", "2g", 0, 0, 0.4029], ["Ni", "1d", 0.5, 0.5, 0.5], ["Ru", "2h", 0.5, 0.5, 0.1009], ["Ru", "2h", 0.5, 0.5, 0.3025]], "relaxed_in": "r²SCAN", "starting_structure": "a calculated one from the Alexandria database"}, "values": {"magnetic_order": "antiferromagnetic", "kind_of_order_is_decided_in_this_method": true, "net_moment_μB_per_formula_unit": 0.0, "site_moments_μB": {"Ni": [0.68, -0.68]}, "list_of_orders": [{"order": "the ground state's order (spins opposed in all of the Ni–Ni pairs at 3.25 Å, none at 4.59 Å and all at 16.24 Å)", "energy_meV_per_magnetic_atom": -35}, {"order": "spins opposed in all of the Ni–Ni pairs at 3.25 Å, none at 4.59 Å and none at 16.24 Å", "energy_meV_per_magnetic_atom": -34}, {"order": "spins opposed in half of the Ni–Ni pairs at 3.25 Å, half at 4.59 Å and none at 16.24 Å", "energy_meV_per_magnetic_atom": -7.8}, {"order": "spins opposed in half of the Ni–Ni pairs at 3.25 Å, all at 4.59 Å and all at 16.24 Å (0.5 μB on Ni)", "energy_meV_per_magnetic_atom": -6.5}, {"order": "parallel spins (0.5 μB on Ni)", "energy_meV_per_magnetic_atom": 0}]}, "ground_state": {"method": "r²SCAN", "program": "dft", "energy_above_hull_meV_per_atom": 36}, "notes_on_the_results": {"notes": ["By their coarse meshes of k-points, the list's energies can be several meV off.", "Spins are opposed in all of the Ni–Ni pairs at 3.25 Å and in none at 4.60 Å. The spins form alternating (111) layers, 2.3 Å apart.", "This is the lowest state found from eight collinear starts. The list's distances and energies, per Ni, are from rougher runs with fewer k-points, on the structure relaxed from parallel spins. With the two compared states relaxed and with the full k-points, this state lies 37 meV per Ni below parallel spins. The list leaves out further states, from −3.5 up."]}}